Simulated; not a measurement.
{"formula": "YRh5P2", "space_group": "Immm", "property": "orbital make-up of the electronic states", "method": {"name": "r²SCAN, with Löwdin's projections of the states", "program": "our DFT code", "known_error": "In our tests on 61 crystals, our DFT code and VASP agreed within 0.05 eV on a centre and 1 point on a share nine times in ten, but another choice of orbitals often changes a share by 10 to 60% of itself, and typically moves a centre by 0.1 eV, or by 0.3 for an early metal's d and 0.7 for a metal's p."}, "notes": ["Our DFT code projects the states on free atoms' orbitals, made orthogonal by Löwdin's method, and our own script averages over energy, so counts and shares are approximate.", "A shell's centre is the mean energy of the middle 80% of its filled states, over all its element's atoms, and its marks are the means around their 10% and 90% points. Its count includes its share of the bonds, so a formally empty shell has one too.", "Energies are from the Fermi level, and states are counted down to −12 eV, or −17 for Y 4d and P 3p. A shell may have gaps between its marks, so its centre is a mean and needn't be a level. Weight in a distant band can pull a mark far out, and the centre too.", "Densities of states are of both spins, and are converged to about 5%, except beside narrow peaks and in dips. Those at the Fermi level are averaged over about 0.1 eV, so beside a steep edge they take in its tail.", "The rest of the states lies in shells that aren't named, such as most elements' outer s, or in no orbital, as between the atoms. Most metals' empty p shells aren't projected on, so their neighbours' counts and shares take in part of that weight.", "The d shell of Y is wide enough to take in part of the neighbours' states, so its weight in the filled states and at the Fermi level can be too high."], "values": {"filled_shells": {"Y 4d": {"electrons_per_atom": 1.9, "centre_eV": -2.73, "lower_mark_eV": -7.3, "upper_mark_eV": -0.5}, "Rh 4d": {"electrons_per_atom": 8.2, "centre_eV": -2.83, "lower_mark_eV": -5.5, "upper_mark_eV": -0.8}, "P 3p": {"electrons_per_atom": 3.4, "centre_eV": -5.44, "lower_mark_eV": -6.9, "upper_mark_eV": -1.8}}, "states_at_the_fermi_level_per_eV_per_atom": 0.55, "mean_states_per_eV_per_atom_in_ranges_from_the_fermi_level": {"−1.5 to 0 eV": 0.95, "−0.3 to 0 eV": 0.56, "0 to 0.3 eV": 0.47, "0 to 1.5 eV": 0.47}, "shares_at_the_fermi_level_percent": {"Rh 4d": 67, "Y 4d": 12, "P 3p": 10, "the rest": 11}, "states_at_the_fermi_level_per_eV_per_atom_of_its_element": {"Y 4d": 0.54, "Rh 4d": 0.59, "P 3p": 0.22}}, "structure": {"cell": {"a": 3.868, "b": 6.702, "c": 9.361}, "sites": [["Y", "2a", 0, 0, 0], ["Rh", "2d", 0.5, 0, 0.5], ["Rh", "8l", 0, 0.2025, 0.3508], ["P", "4j", 0.5, 0, 0.257]], "relaxed_in": "r²SCAN", "starting_structure": "a calculated one from the Alexandria database"}, "ground_state": {"method": "r²SCAN", "program": "our DFT code", "energy_above_hull_meV_per_atom": 29, "magnetic_order": "none"}, "notes_on_the_results": {"notes": ["Within 1.5 eV of the Fermi level the density of states, per eV and atom and averaged over about 0.1 eV, is highest (1.29) at −1.45 eV. Within 1.5 eV of the Fermi level it is lowest (0.34) at +0.45 eV."]}, "run_times": {"this_property": ["Our DFT code, r²SCAN single point with density of states (8 atoms, 11×11×11 k-mesh, 20×20×20 k-mesh for the density of states): 50 s on 16 vCPUs (AMD EPYC)."]}}